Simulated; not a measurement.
{"formula": "Sc2RuZn3", "space_group": "P6_3/mmc", "property": "optical response and colour of a metal", "method": {"name": "r²SCAN", "program": "dft", "known_error": "In our tests on 21 metals, its reflectance near 633 nm missed the measured one by 4 percentage points in the median, but by 19 to 28 in copper, TiN and AuAl₂, and in an earlier test by 38 in VN."}, "notes": ["The spectrum is that of independent particles, without local fields or spin–orbit coupling. The free electrons' damping isn't calculated, but taken as 0.1 eV. The transitions between bands are smeared by 0.1 eV, and their lifetimes, which would smooth peaks and dips, are left out.", "A reflectance is a flat surface's at normal incidence, and the colour is that of its mirror reflection in daylight. They and ε are means over polarisations. The film is free-standing and has that mean ε, and the sunlight is AM1.5G. The sphere is far smaller than the wavelength, and a value for a range is a mean over photon energy. The dip is the lowest clear local minimum from 390 to 750 nm, and its place is only rough.", "The lowest plasmon is taken as the first energy at which ε₁ rises through zero with an ε₂ under 2, or under 5 if that zero is sharp. The strongest peak of energy loss can lie far higher. Over 8 eV ε₁ often grazes zero, so the plasmon can be many eV wide, and another zero could have counted. Its energy hasn't been tested against measurement."], "caution": "The crystal's structure or ground state is in some doubt; see the notes after the results.", "values": {"unscreened_plasma_energy_of_free_electrons_eV": 3.93, "least_unscreened_plasma_energy_over_polarisations_eV": 3.77, "polarisation_of_plasmon_and_onset": "along c", "lowest_plasmon_eV": 14.56, "interband_onset_eV": null, "reflectance_percent": {"450 nm": 56, "550 nm": 57, "633 nm": 57, "650 nm": 57}, "permittivity_at_633_nm": {"ε1": -1.2, "ε2": 22}, "dip_in_reflectance": {"wavelength_nm": 740, "reflectance_percent": 54}, "interband_ε2": {"0.5 eV": 77, "0.75 eV": 45, "1 eV": 31, "1.25 eV": 25, "1.5 eV": 21, "2 eV": 22, "3 eV": 14, "5 eV": 7.1}, "plasmonic_quality_−ε1/ε2_at_633_nm": 0.05, "colour_CIELAB": {"L*": 80, "a*": 0, "b*": 1, "C*": 1}, "sunlight_absorbed_by_an_opaque_piece_percent": 39, "daylight_through_a_10_nm_film_percent": 21, "width_of_hyperbolic_range_eV": 0.0, "absorption_of_a_small_sphere_in_water_um2_per_um3": {"400 to 700 nm": 15, "700 to 1350 nm": 5.7}, "mean_interband_ε2_from_800_to_2500_nm": 36}, "structure": {"cell": {"a": 5.055, "c": 8.777}, "sites": [["Sc", "4f", "1/3", "2/3", 0.0537], ["Ru", "2a", 0, 0, 0], ["Zn", "6h", 0.8332, 0.6664, 0.25]], "relaxed_in": "r²SCAN", "starting_structure": "a calculated one from the Alexandria database"}, "ground_state": {"method": "r²SCAN", "program": "dft", "energy_above_hull_meV_per_atom": 36, "magnetic_order": "none"}, "notes_on_the_results": {"notes": ["The free electrons' plasma energy is 3.93 eV (3.8 across c and 4.2 along c). The plasmon is given for light polarised along c, where the crystal conducts best. That polarisation's ε₁ first rises through zero at 4.52 eV, but with an ε₂ of 4.7 that is too damped to count as a plasmon. With such a loss a zero counts only if its width is under a fifth of its energy, and this one's width is 1.66 eV. The lowest zero that is sharp, or has little loss, is the plasmon at 14.56 eV.", "Up to 8 eV, the mean ε₂ of the transitions between bands has a local peak of 7.1 at 5.0 eV. For light polarised along c, the ε₂ of the transitions between bands is already over 1 at 0.3 eV, the lowest energy that is looked at, so no onset is given. A clear window, in which it stays under 1 just above the plasmon, is looked for only where the plasmon lies under 5 eV.", "At 633 nm, by axis, ε is 2.3 + 24i across c and −8.2 + 20i along c. Depending on the polarisation, it reflects 55% across c and 63% along c, a contrast of 8 points.", "Between 0.5 and 5 eV, a small sphere of it in water absorbs with its most prominent peak at 4.15 eV, where its cross-section for each volume is 78 μm² per μm³ and ε is −2.7 + 4.4i for the polarisation that absorbs most. The sphere's plasmon needs ε₁ near −3.5 and a small ε₂.", "From 1.56 eV to 2.11 eV, ε₁ is negative for one polarisation and positive for another, and that is the widest of several such stretches. But to count as hyperbolic it has to be larger in size than ε₂ in both, and no such range is 0.05 eV wide. Within that stretch it comes nearest at 1.77 eV, where ε is 4.0 + 22i across c and −4.5 + 24i along c.", "The remaining notes are on the crystal's structure and ground state.", "Another structure of this formula, one from Alexandria in space group R-3m, lies 30 meV per atom below the crystal."]}, "run_times": {"this_property": ["r²SCAN single point with independent-particle optics (12 atoms, 405 k-points, 165 bands, k·p interpolation between the k-points): 3.9 min on 4 vCPUs (Intel Xeon)."]}}